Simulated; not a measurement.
{"formula": "C3H12Ga2N2Se7", "space_group": "P2_1", "property": "relaxed structure and formation energy", "method": {"name": "r²SCAN+rVV10", "program": "dft", "known_error": "On molecular and organic crystals with hydrogen in our tests, none with a Hubbard U, it put 14 formation energies 0.1 eV per atom below their measured enthalpies, and made volumes 5% too small, on average. Its competing phases and elements may have used any of our builds. Put on one zero, their energies agreed within 0.13 meV per atom in nine of ten, but about one magnetic run in fifty ended in another state."}, "notes": ["The hull is built from a list of measured and predicted phases of these elements, in the same method. Most of those were relaxed by a learned potential and then loosely by DFT, which in a few left the potential's cell as it was.", "The formation energy leaves out zero-point energy, which matters with so much hydrogen, and in our tests those of compounds rich in N–H bonds lay 0.06 to 0.19 eV per atom below their measured enthalpies.", "The groups are judged by their atoms' distances, and leave out bonds to metals.", "A label such as N1 counts that element's sites, in the structure's order.", "The gap in r²SCAN+rVV10 is typically 20 to 30% too narrow, by our tests."], "caution": "Some of these results are doubtful; see the notes after them.", "values": {"formation_energy_eV_per_atom": -0.323, "energy_above_hull_meV_per_atom": 16, "cohesive_energy_eV_per_atom": 3.62, "band_gap_eV": 1.86, "gap_is_direct": true, "least_direct_gap_eV": 1.86, "density_g_per_cm3": 3.4, "volume_Å3_per_atom": 14.43, "magnetic_order": "none", "covalent_groups_of_non_metals_per_formula_unit": {"C3H12N2": 1, "Se2": 1, "Se3": 1}, "dimensions_of_bonding": 1, "is_polar": true, "nearest_neighbours_Å": {"N–H": 1.03, "H–C": 1.09, "H–Se": 2.31, "Se–Se": 2.35, "Ga–Se": 2.38}, "neighbours": {"N1 and N2": "3 H at 1.03 to 1.04 Å and 1 C at 1.49 Å", "H1": "1 N at 1.03 Å, facing 1 Se at 2.80 Å (N–H···Se 143°)", "H2 and H12": "1 N at 1.03 Å, facing 1 Se at 2.55 to 2.57 Å (N–H···Se 137 to 148°)", "H3, H4, H5, H6, H8 and H9": "1 C at 1.09 to 1.10 Å", "H7, H10 and H11": "1 N at 1.04 Å, facing 1 Se at 2.31 to 2.43 Å (N–H···Se 157 to 167°)", "Ga1 and Ga2": "4 Se at 2.38 to 2.43 Å [GaSe₄ tetrahedron, angles 101 to 114°]", "C1 and C3": "2 H at 1.09 Å (109° apart), 1 N at 1.49 Å and 1 C at 1.51 to 1.52 Å (N–C–C 110 to 112°)", "C2": "2 H at 1.09 and 1.10 Å (107° apart) and 2 C at 1.51 and 1.52 Å (C–C–C 112°)", "Se1, Se3, Se5 and Se6": "1 Se at 2.35 to 2.38 Å and 1 Ga at 2.41 to 2.43 Å (Se–Se–Ga 96 to 99°)", "Se2": "2 Se at 2.35 and 2.36 Å (104° apart)", "Se4": "2 Ga at 2.41 Å (98° apart)", "Se7": "1 H at 2.31 Å (bonded to another atom) and 2 Ga at 2.38 and 2.39 Å (Ga–Se–Ga 97°)"}, "shortest_distances_of_other_pairs_Å": {"Ga–Ga": 3.57}, "lowest_mixture_of_other_formulas": [{"formula": "(NH4)2Se5", "space_group": "P2_1/c", "share_of_atoms": 0.462, "formation_energy_eV_per_atom": -0.278, "structure_is_by_analogy": true}, {"formula": "CH4", "space_group": "I-43m", "share_of_atoms": 0.211, "formation_energy_eV_per_atom": -0.258, "structure_is_from": "the Materials Project"}, {"formula": "Ga2Se3", "space_group": "Cc", "share_of_atoms": 0.192, "formation_energy_eV_per_atom": -0.694, "structure_is_from": "the Materials Project"}, {"formula": "C", "share_of_atoms": 0.073}, {"formula": "NH3", "space_group": "P2_13", "share_of_atoms": 0.061, "formation_energy_eV_per_atom": -0.365, "structure_is_from": "the Materials Project"}], "energy_above_that_mixture_meV_per_atom": 16}, "measured": ["Measured at an unlisted temperature: a = 7.572 Å, b = 12.386 Å, c = 8.089 Å and β = 94.12° (Xiong et al., CrystEngComm, 2011; COD 7215348). The relaxed volume is 0.8% smaller. In the measured cell, the relaxed fractional coordinates put the farthest atom 0.68 Å from its measured place.", "Measured: volume 14.55 Å³/atom (293 K, diffraction)."], "structure": {"cell": {"a": 7.392, "b": 12.582, "c": 8.07, "beta": 91.67}, "sites": [["N", "2a", 0.013, 0, 0.3837], ["N", "2a", 0.3273, 0.718, 0.938], ["H", "2a", -0.0187, 0.072, 0.4352], ["H", "2a", 0.074, 0.4445, 0.5686], ["H", "2a", 0.021, 0.9202, 0.1581], ["H", "2a", 0.0461, 0.7072, 0.9133], ["H", "2a", 0.129, 0.046, 0.1621], ["H", "2a", 0.1721, 0.5314, 0.003], ["H", "2a", 0.1434, 0.9807, 0.4268], ["H", "2a", 0.1637, 0.6986, 0.725], ["H", "2a", 0.2813, 0.5179, 0.8129], ["H", "2a", 0.3294, 0.7001, 0.0638], ["H", "2a", 0.3305, 0.8, 0.9261], ["H", "2a", 0.4451, 0.6912, 0.8867], ["Ga", "2a", 0.3989, 0.4973, 0.3286], ["Ga", "2a", 0.4692, 0.2707, 0.5888], ["C", "2a", 0.0091, 0.0024, 0.1988], ["C", "2a", 0.1629, 0.5522, 0.8716], ["C", "2a", 0.1632, 0.6723, 0.8542], ["Se", "2a", 0.1529, 0.3741, 0.2803], ["Se", "2a", 0.1668, 0.0871, 0.7918], ["Se", "2a", 0.2662, 0.2638, 0.8188], ["Se", "2a", 0.2601, 0.6698, 0.3506], ["Se", "2a", 0.3173, 0.2149, 0.3336], ["Se", "2a", 0.4085, 0.9868, 0.9092], ["Se", "2a", 0.4522, 0.9551, 0.4145]], "relaxed_in": "r²SCAN+rVV10", "before_relaxation": {"source": "a measured one from the Crystallography Open Database", "space_group": "P2_1", "cell": {"a": 7.572, "b": 12.386, "c": 8.089, "beta": 94.12}, "sites": [["N", "2a", 0.0477, 0, 0.3586], ["N", "2a", 0.3444, 0.7141, 0.9022], ["H", "2a", 0.0279, 0.061, 0.4125], ["H", "2a", 0.0344, 0.4515, 0.6201], ["H", "2a", 0.0612, 0.9544, 0.1236], ["H", "2a", 0.0744, 0.7269, 0.8694], ["H", "2a", 0.1336, 0.0714, 0.1587], ["H", "2a", 0.1426, 0.5655, 0.0045], ["H", "2a", 0.1543, 0.9746, 0.3919], ["H", "2a", 0.1597, 0.6837, 0.7103], ["H", "2a", 0.2304, 0.5225, 0.8477], ["H", "2a", 0.3474, 0.7111, 0.0123], ["H", "2a", 0.366, 0.7814, 0.8708], ["H", "2a", 0.4264, 0.6701, 0.8663], ["Ga", "2a", 0.3847, 0.5324, 0.3445], ["Ga", "2a", 0.4534, 0.3075, 0.6162], ["C", "2a", 0.04, 0.0212, 0.1816], ["C", "2a", 0.136, 0.5676, 0.8843], ["C", "2a", 0.165, 0.6799, 0.8303], ["Se", "2a", 0.1399, 0.4103, 0.2913], ["Se", "2a", 0.1801, 0.1028, 0.7716], ["Se", "2a", 0.2632, 0.28, 0.842], ["Se", "2a", 0.2722, 0.7128, 0.329], ["Se", "2a", 0.305, 0.2522, 0.3564], ["Se", "2a", 0.42, 0.9964, 0.8745], ["Se", "2a", 0.486, 0.9967, 0.3845]]}}, "notes_on_the_results": {"notes": ["DFT reaches this structure both by itself and after a learned potential has taken the relaxation's first steps. No distortion of lower symmetry was looked for, except any that an order of spins or orbitals brings, so the crystal may be unstable against one.", "The crystal's relaxation moved far from the starting structure.", "Through its 4 Se, each Ga shares corners with 2 Ga (Ga–Se–Ga 97 to 98°). That count leaves out N and C.", "The strongest bonds, judged by their lengths, form chains and separate C₃H₁₂N₂ groups, and the shortest contact between those is H–Se at 2.31 Å. Between atoms other than H it is N–Se at 3.30 Å.", "The formation energy is relative to N₂ molecules, H₂ molecules, α-Ga, graphite and trigonal Se.", "No moments survive from a start with parallel spins.", "The band gap is direct, at the zone-boundary point k = (0, 0, 0.5). Here k is in the reciprocal axes of the conventional cell."]}, "run_times": {"relaxation_and_ground_state": ["The learned potential PET-MAD, first guess at the structure, which DFT may not use (52 atoms): 42 s on 4 vCPUs (AMD EPYC).", "r²SCAN+rVV10 single point, 2 runs (52 atoms, 12 k-points, spin-polarised): 25 to 27 s each on 16 vCPUs (AMD EPYC).", "r²SCAN+rVV10 relaxation, 3 runs (52 atoms): from 44 s (12 k-points, 10 steps) to 62 s (8 k-points, 14 steps) on 16 vCPUs, summing to 2.6 min.", "r²SCAN+rVV10 single point with band energies, 2 runs (52 atoms, 16 k-points): 62 s (bands at 47 k-points) and 70 s (bands at 43 k-points) on 16 vCPUs (AMD EPYC).", "Together these used 93 vCPU-minutes."]}}